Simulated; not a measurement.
{"formula": "K3InU3S8", "space_group": "R-3m", "property": "band gap", "method": {"name": "HSE06, without phonons or spin–orbit coupling", "program": "dft", "known_error": "In our tests HSE06 left no gap in two magnets that are measured to have one of about 1 eV or more."}, "notes": ["The calculation keeps the crystal's symmetry, so it could miss a gap that needs orbitals or charges to order, or atoms to pair.", "The remaining notes are on the crystal's structure and ground state.", "A partly filled 5f shell has several states in r²SCAN, and a calculation can end in one that is up to 0.1 eV per atom above the lowest, with another gap and another ranking of the magnetic orders.", "The ground state's moments on uranium are the spins alone, without the orbital moments that spin–orbit coupling brings. The real moments on uranium, and their order, may be quite different, or they may vanish.", "r²SCAN puts the filled 5f levels of uranium too high and the empty ones too low, which can close a gap, and then makes its magnetic order unreliable.", "r²SCAN+rVV10 can give a metal moments that are too large, or that the real one lacks, and can choose the wrong order."], "caution": "The crystal's structure or ground state is in some doubt; see the notes after the results.", "values": {"band_gap_eV": 0.0}, "structure": {"cell": {"a": 8.058, "c": 22.058}, "sites": [["K", "9d", 0.5, 0, 0.5], ["In", "3a", 0, 0, 0], ["U", "9e", 0.5, 0, 0], ["S", "6c", 0, 0, 0.2646], ["S", "18h", 0.1699, 0.8301, 0.6003]], "relaxed_in": "r²SCAN+rVV10", "starting_structure": "a calculated one from the Alexandria database"}, "ground_state": {"method": "r²SCAN+rVV10", "program": "dft", "energy_above_hull_meV_per_atom": 46, "band_gap_eV": 0.0, "band_gap_with_spin_orbit_eV": 0.0, "magnetic_order": "ferromagnetic", "kind_of_order_is_decided_in_this_method": false}, "notes_on_the_results": {"notes": ["It isn't counted as a half-metal in HSE06: the minority spin has a gap of 2.51 eV, but the Fermi level lies at or beyond its upper edge.", "The remaining notes are on the crystal's structure and ground state.", "The magnetic order is undecided, since the lowest states are too close to rank with confidence."]}, "run_times": {"this_property": ["HSE06 single point with band energies (15 atoms, 50 k-points, bands at 4 k-points, spin-polarised): 21 min on 16 vCPUs (Intel Xeon).", "HSE06 single point with band energies (15 atoms, 50 k-points, bands at 4 k-points, spin-polarised): 5.6 min on 32 vCPUs (Intel Xeon).", "PBEsol+U single point, 3 runs (15 atoms, 2×2×2 k-mesh, spin-polarised): 31 to 52 s each on 4 vCPUs (Intel Xeon), summing to 2.1 min.", "PBEsol+U search for the lowest filling of the orbitals (15 atoms, 2×2×2 k-mesh, spin-polarised, light settings): 37 s on 4 vCPUs (Intel Xeon).", "HSE06 single point with band energies, with its SCF unconverged, 4 runs (15 atoms, 50 k-points, bands at 4 k-points, spin-polarised): 3.6 to 6.3 min each on 32 vCPUs (Intel Xeon), summing to 19 min.", "Together these used 19 vCPU-hours."]}}